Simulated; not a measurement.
{"formula": "Er2Ge2O7", "space_group": "P4_12_12", "property": "elastic stiffness", "method": {"name": "r²SCAN, from the stresses under strains of about 1% with the atoms relaxed, at 0 K", "program": "our DFT code", "known_error": "In our tests of r²SCAN on semiconductors and insulators without moments, the bulk modulus was typically 6% from the measured one (167 crystals), and the shear modulus 4%, mostly too high (57)."}, "notes": ["The constants are the independent ones, in Voigt's notation, with x along a and y in the plane of a and b.", "The first three moduli are a polycrystal's, as Hill's means of Reuss's and Voigt's bounds, and they give the sound speeds and the Debye temperature. The hydrostatic bulk modulus is a single crystal's, in the limit of zero pressure. The minimum conductivity is Cahill's estimate of what vibrations alone would carry in the same solid fully disordered, at high temperature, and isn't the crystal's.", "An elastically stable crystal can still have unstable vibrations.", "With 4f held in the core, any softening from those electrons' order or their response to a strain is left out. In our tests on 19 such crystals of trivalent lanthanides, eight of them elements, the bulk modulus was typically 4% from the measured one.", "The remaining notes are on the crystal's structure and ground state.", "A real form can lie above another if it is made at high pressure or temperature. DFT can also misrank two forms, as r²SCAN puts rutile above anatase, and hcp Co above bcc.", "Er is calculated as trivalent, with its 4f electrons held in the core, so their moment and levels are left out. Its PAW file is pslibrary's, regenerated with an added f projector that was set by agreement with VASP.", "The gap in r²SCAN is usually too narrow, but the 4f levels that are left out, above all Pr's and Tb's, can really lie inside a wide gap, and make the real one narrower still."], "structure": {"cell": {"a": 6.754, "c": 12.304}, "sites": [["Er", "8b", 0.1265, 0.3546, 0.1145], ["Ge", "8b", 0.1005, 0.151, 0.6315], ["O", "4a", 0.8041, 0.8041, 0], ["O", "8b", 0.0342, 0.0778, 0.872], ["O", "8b", 0.0645, 0.6623, 0.179], ["O", "8b", 0.1432, 0.3192, 0.2942]], "relaxed_in": "r²SCAN", "starting_structure": "a measured one from the Crystallography Open Database"}, "values": {"bulk_modulus_GPa": 156, "shear_modulus_GPa": 66.7, "young_modulus_GPa": 175, "poisson_ratio": 0.31, "elastically_stable": true, "elastic_constants_GPa": {"C11": 282, "C12": 95.4, "C13": 89.2, "C33": 297, "C44": 47.9, "C66": 59.3}, "density_g_per_cm3": 7.0, "hydrostatic_bulk_modulus_GPa": 156, "bulk_modulus_bounds_GPa": [156, 156], "shear_modulus_bounds_GPa": [63.3, 70.2], "universal_anisotropy_index": 0.55, "bulk_over_shear_modulus": 2.35, "young_moduli_along_x_y_z_GPa": [237, 237, 255], "linear_compressibilities_along_x_y_z_per_TPa": [2.16, 2.16, 2.07], "longitudinal_sound_speed_km_per_s": 5.92, "transverse_sound_speed_km_per_s": 3.09, "mean_sound_speed_km_per_s": 3.45, "debye_temperature_K": 440, "minimum_lattice_thermal_conductivity_W_per_m_K": 1.2}, "measured": ["Measured: density 6.99 g/cm³ (directly measured density)."], "ground_state": {"method": "r²SCAN", "program": "our DFT code", "energy_above_hull_meV_per_atom": 16, "magnetic_order_without_4f_moments": "none"}, "notes_on_the_results": {"notes": ["The remaining notes are on the crystal's structure and ground state.", "The crystal lies 16 meV per atom above another structure of this formula, one built by analogy with a form of Ho₂Ge₂O₇, in space group Fd-3m."]}, "run_times": {"this_property": ["Our DFT code, r²SCAN relaxation in a fixed cell for the elastic constants, 5 runs (44 atoms, 36 k-points): from 36 s (3 steps) to 93 s (6 steps) on 16 vCPUs (Intel Xeon), summing to 5.7 min."]}}